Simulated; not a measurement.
{"guest": "Mg", "face": "IrSi(011)", "about": "Mg in place of Ir, from the face inwards. That bears on whether it gathers at the face of a growing film of IrSi, or is buried in it. The face was cut from the crystal with a = 5.56, b = 3.29, c = 6.27 Å, with Si outermost.", "method": "Plane-wave PAW DFT in VASP 6.6.1, with its usual datasets at 450 eV. rev-vdW-DF2 made the structures, from the proposals of the learned potential PET-MAD. RPBE, BEEF-vdW and r²SCAN+rVV10 are single points on those, with all lengths scaled to each one's own lattice. The face is an ideal one, in a small cell with no other defect, and energies are electronic unless they say otherwise. The slab is Ir32Si32, 10.3 Å thick with its lowest 20 atoms held, in a cell of 0.79 nm² by 24.1 Å. Its k-mesh is 3×3 for structures and 4×4 shifted for energies, which are extrapolated from a Gaussian smearing of 0.2 eV, and have a dipole correction. The slab's runs have no spin, and each state was tested for a magnet from one start in rev-vdW-DF2. Against rev-vdW-DF2's, lengths are +0.6% in RPBE, +0.3% in BEEF-vdW, -0.5% in r²SCAN+rVV10. The guest is counted from solid Mg, and the atom that it replaces from solid Ir, which needn't be in equilibrium with this compound.", "search": "One Ir atom was replaced in each of 3 of its planes. At each site, PET-MAD relaxed 32 starts up to 1.5 Å off the site, and DFT the lowest one or two that stayed within 2.4 Å of it and left the other atoms on theirs. Any structure in which whole planes of the film had slid was set aside, even if lower, since these values are for the unfaulted film. The guest may be lower between the atoms, on top of the face, or where a neighbour has filled the site, none of which is sought here, and nor is any barrier.", "known_errors": ["Our check against measurements, mostly quoted ones, had only lone atoms in pure metals, with no halogen and only two on a lattice site. It added the interstitials' zero-point energies. For the deepest H's energy against the enthalpy of solution in the bulk, in 14 cases (H), rev-vdW-DF2 was off by a mean 0.11 eV (24% of their mean size), and by 21% in the changes between them, which met our mark. The first figure is 42% in RPBE, 52% in BEEF-vdW and 23% in r²SCAN+rVV10. For the face's state against the deepest, beside the enthalpy of segregation, in 15 cases (C, S, Si and H), rev-vdW-DF2 was off by a mean 0.29 eV (23% of their mean size), and by 56% in the changes between them, which missed our mark. The first figure is 25% in RPBE, 25% in BEEF-vdW and 30% in r²SCAN+rVV10. Those on a lattice site were off by 0.70 eV (50%) and 0.75 eV (79%), against measurements that we had marked beforehand as weak.", "In random samples, the differences between a case's states and tops moved by a mean 0.01 eV (1% of their mean size) and at most 0.10 eV, in 174 cases, with two more k-points each way in rev-vdW-DF2. Lone atoms' formation energies then moved by a mean 0.01 eV (1% of their mean size) and at most 0.14 eV, in 171 cases. The Bader charges' grid wasn't tested.", "Our DFT code, a second code with its own datasets, differed on the energies between states and tops by a mean 0.02 eV (1% of their mean size) and at most 0.14 eV, in 122 cases, and in r²SCAN+rVV10 by a mean 0.02 eV (1% of their mean size) and at most 0.15 eV, in 122 cases. It didn't repeat the formation energies.", "On lattice sites, a larger slab moved those differences in rev-vdW-DF2 by a mean 0.11 eV (13% of their mean size) and at most 0.53 eV, in 18 cases, and the formation energies by a mean 0.09 eV (5% of their mean size) and at most 0.59 eV, in 20 cases.", "Between the atoms, a larger slab moved those differences in rev-vdW-DF2 by a mean 0.08 eV (4% of their mean size) and at most 0.37 eV, in 9 cases, and the formation energies by a mean 0.05 eV (4% of their mean size) and at most 0.20 eV, in 9 cases.", "With three times the starts, on the same potential, 1 of 119 states and 1 of 15 tops were new or over 0.05 eV lower."], "sites": [{"site_under_the_outermost_atoms_Å": 0.6, "the_guest_lies": "beside or over the vacancy, rather than in it", "formation_energy_eV": {"rev-vdW-DF2": -0.04, "RPBE": 0.32, "BEEF-vdW": 0.34, "r²SCAN+rVV10": 0.13, "range": "0.38 eV, 183% of their mean size", "signs": "differ"}, "energy_over_that_at_3.5_Å_eV": {"rev-vdW-DF2": -0.55, "RPBE": -0.31, "BEEF-vdW": -0.41, "r²SCAN+rVV10": -0.49, "range": "0.24 eV, 55% of their mean size", "signs": "agree"}, "in_rev-vdW-DF2": {"move_off_the_site_Å": 1.1, "height_over_the_clean_face's_outermost_atoms_Å": 0.43, "nearest_neighbours_Å": {"Ir": [2.66, 2.99], "Si": [2.67, 2.71, 2.81, 3.02]}, "bader_charge_e": 1.44, "largest_move_of_a_film_atom_Å": 0.32, "it_and_its_neighbours_Å": "Mg 0.00 0.00 0.43; Ir 1.99 1.35 -0.70; Si -2.45 -0.98 0.04; Si -0.25 1.80 -1.58; Si 0.90 -2.65 0.21; Ir -2.45 1.29 -0.69; Si 2.16 -0.89 -1.48"}}, {"site_under_the_outermost_atoms_Å": 0.8, "the_guest_lies": "beside or over the vacancy, rather than in it", "formation_energy_eV": {"rev-vdW-DF2": 0.01, "RPBE": 0.36, "BEEF-vdW": 0.36, "r²SCAN+rVV10": 0.13, "range": "0.35 eV, 163% of their mean size", "signs": "too near zero to tell"}, "energy_over_that_at_3.5_Å_eV": {"rev-vdW-DF2": -0.49, "RPBE": -0.26, "BEEF-vdW": -0.4, "r²SCAN+rVV10": -0.49, "range": "0.23 eV, 56% of their mean size", "signs": "agree"}, "in_rev-vdW-DF2": {"move_off_the_site_Å": 1.09, "height_over_the_clean_face's_outermost_atoms_Å": 0.21, "nearest_neighbours_Å": {"Si": [2.62, 2.69, 2.78, 2.9], "Ir": [2.69, 2.94, 2.97]}, "bader_charge_e": 1.48, "largest_move_of_a_film_atom_Å": 0.47, "it_and_its_neighbours_Å": "Mg 0.00 0.00 0.21; Si -0.10 -2.62 0.14; Si 1.97 0.33 -1.59; Ir 0.97 2.36 -0.63; Si -2.75 0.39 0.33; Si -1.20 1.95 -1.56; Ir 2.08 -1.90 -0.62; Ir -2.24 -1.82 -0.48"}}, {"site_under_the_outermost_atoms_Å": 3.5, "the_guest_lies": "in the site", "formation_energy_eV": {"rev-vdW-DF2": 0.5, "RPBE": 0.63, "BEEF-vdW": 0.75, "r²SCAN+rVV10": 0.62, "range": "0.25 eV, 40% of their mean size", "signs": "agree"}, "in_rev-vdW-DF2": {"move_off_the_site_Å": 0.25, "height_over_the_clean_face's_outermost_atoms_Å": -3.27, "nearest_neighbours_Å": {"Si": [2.53, 2.6, 2.63, 2.69, 2.72, 2.8], "Ir": [2.7, 2.74, 2.82, 2.83]}, "bader_charge_e": 1.53, "largest_move_of_a_film_atom_Å": 0.36, "it_and_its_neighbours_Å": "Mg 0.00 0.00 -3.27; Si 0.11 2.42 -2.52; Si -2.23 -0.50 -4.53; Si -0.83 -1.59 -1.34; Si 1.18 0.61 -5.62; Ir -1.09 -2.45 -3.62; Si 2.56 -0.44 -2.47; Ir -0.83 0.81 -0.79; Si 1.16 -2.22 -4.51; Ir 2.19 1.74 -3.64; Ir -2.17 1.80 -3.55"}}], "run_times": ["rev-vdW-DF2 single points on a crystal at several volumes in VASP, 3 runs (1 to 8 atoms): 359 to 931 s each on 16 vCPUs (AMD EPYC).", "RPBE single points on a crystal at several volumes in VASP, 3 runs (1 to 8 atoms): 32 to 225 s each on 16 vCPUs (AMD EPYC).", "BEEF-vdW single points on a crystal at several volumes in VASP, 3 runs (1 to 8 atoms): 226 to 875 s each on 16 vCPUs (AMD EPYC, Intel Xeon).", "r²SCAN+rVV10 single points on a crystal at several volumes in VASP, 3 runs (1 to 8 atoms): 80 to 589 s each on 16 vCPUs (AMD EPYC).", "a search with the learned potential PET-MAD, 4 runs (64 atoms): 61 to 116 s each on 16 vCPUs (AMD EPYC).", "rev-vdW-DF2 relaxation of a slab in VASP, with the learned potential PET-MAD choosing the steps, 5 runs (64 atoms): 918 to 1,583 s each on 16 vCPUs (AMD EPYC, Intel Xeon).", "rev-vdW-DF2 single point on a slab in VASP, with Bader's charges by critic2, 4 runs (64 atoms): 481 to 839 s each on 16 vCPUs (AMD EPYC).", "RPBE, BEEF-vdW and r²SCAN+rVV10 single points on a slab in VASP, 4 runs (64 atoms): 1,729 to 3,111 s each on 16 vCPUs (AMD EPYC, Intel Xeon).", "rev-vdW-DF2 test for spin in VASP, 4 runs (64 atoms): 1,241 to 3,236 s each on 16 vCPUs (AMD EPYC, Intel Xeon)."]}